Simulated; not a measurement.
{"material": "amorphous Sn₃₈Zn₃₆In₂₆ oxide", "nominal_atomic_percent": {"In": 10.36, "O": 60.16, "Sn": 15.14, "Zn": 14.34}, "how_its_cells_were_made": "The learned potential PET-MAD-S 1.6 cooled 6 melts of about 98 atoms (starting temperature 3300 to 3900 K) at 73 to 680 K/ps, with its pressure corrected to DFT's, to 45% of their starting temperature, and then to 300 K in a few ps. VASP, in r²SCAN+rVV10 without spin, then relaxed each glass's atoms and volume at 0 K. Springs kept the hot anions from pairing. So fast a quench leaves more disorder than a real glass has, and the composition may really crystallise or unmix.", "cell": "Number 1 of 6. One cell's values scatter about the glass's.", "atoms_in_the_cell": {"In": 10, "O": 59, "Sn": 15, "Zn": 14}, "structure": {"method": "A learned potential's quench, last relaxed in r²SCAN+rVV10 by our DFT code.", "cubic_cell_side_angstrom": 10.666, "positions_angstrom": {"In": [[10.06, 7.3, 4.55], [0.44, 1.11, 4.48], [2.81, 10.33, 6.96], [1.24, 8.31, 9.5], [10.09, 3.55, 9.86], [10.21, 5.72, 7.44], [4.38, 2.94, 7.0], [2.3, 7.2, 6.55], [8.74, 9.91, 10.18], [3.47, 1.07, 4.02]], "O": [[1.76, 9.64, 0.48], [7.05, 2.6, 0.95], [9.29, 7.52, 6.57], [8.83, 5.13, 8.99], [4.25, 0.75, 8.1], [7.42, 0.41, 9.04], [2.36, 5.2, 2.51], [0.57, 7.11, 2.91], [5.18, 5.46, 3.37], [4.07, 6.18, 7.36], [3.42, 6.43, 10.33], [7.34, 10.43, 1.16], [0.78, 4.0, 8.15], [5.83, 8.56, 7.84], [2.32, 1.67, 0.74], [4.91, 1.59, 5.57], [1.23, 6.58, 8.29], [4.42, 4.15, 0.87], [2.11, 1.43, 5.97], [9.66, 1.26, 2.97], [8.66, 6.0, 3.81], [6.49, 6.04, 1.34], [4.96, 1.17, 10.61], [9.6, 9.35, 4.31], [10.0, 1.82, 0.4], [6.07, 7.34, 5.15], [9.14, 4.77, 0.9], [0.15, 3.15, 5.41], [7.99, 2.43, 5.82], [3.81, 9.89, 5.1], [0.81, 5.9, 5.51], [9.38, 2.36, 8.26], [0.29, 7.11, 0.28], [5.91, 4.15, 5.87], [6.13, 3.2, 8.44], [1.18, 9.0, 6.28], [9.87, 9.81, 1.37], [7.97, 7.99, 10.59], [6.93, 0.69, 3.58], [8.69, 4.96, 6.33], [3.45, 7.16, 4.79], [4.07, 7.89, 2.19], [10.61, 4.27, 3.16], [3.24, 4.29, 5.61], [7.66, 3.51, 3.36], [4.46, 10.43, 2.52], [3.0, 8.64, 8.31], [1.57, 0.99, 8.62], [10.22, 9.39, 8.8], [1.55, 0.03, 3.08], [5.01, 8.91, 10.39], [6.74, 8.59, 2.98], [3.44, 3.44, 8.87], [10.24, 0.68, 6.34], [8.02, 9.93, 6.62], [1.18, 4.3, 0.25], [5.07, 2.47, 3.0], [2.12, 2.61, 3.42], [6.11, 5.96, 9.33]], "Sn": [[9.93, 9.42, 6.78], [8.42, 10.17, 2.95], [0.32, 5.57, 1.59], [9.09, 4.14, 4.6], [7.83, 6.03, 10.46], [4.78, 8.6, 3.98], [4.08, 6.0, 1.65], [4.75, 5.72, 5.4], [1.65, 4.34, 4.39], [3.21, 1.56, 9.64], [6.43, 2.41, 4.62], [0.54, 2.19, 7.31], [5.86, 1.05, 1.77], [4.66, 7.41, 8.93], [0.66, 0.67, 1.38]], "Zn": [[6.13, 4.08, 2.05], [8.2, 1.09, 7.24], [6.74, 2.02, 9.81], [2.65, 3.38, 1.6], [0.63, 8.5, 1.71], [5.05, 4.38, 9.68], [5.68, 10.2, 8.84], [7.15, 8.23, 6.52], [8.84, 2.72, 1.82], [6.41, 8.5, 1.03], [2.15, 5.07, 9.31], [7.54, 3.92, 7.39], [6.96, 6.59, 3.31], [3.61, 9.45, 1.01]]}}, "density": {"method": "The volume that VASP's r²SCAN+rVV10 gave after the learned potential's quench.", "known_error": "It was 4% from the measured density (root mean square) in 45 oxide glasses and dense films.", "g_per_cm3": 6.55}, "thermal_conductivity": {"method": "Calculated by the harmonic theory of Allen and Feldman, in r²SCAN+rVV10 without spin, by our plane-wave PAW DFT code. That relaxed the cell's atoms again at its volume, to 0.003 eV/Å, and found its force constants by perturbation theory, at 500 eV and Γ. They were interpolated to 4×4×4 wavevectors, with the long-ranged forces of the Born charges. A mode's diffusivity sums its couplings to the others by the heat flux, and we gave that sum's delta function a Gaussian's standard deviation of 1 meV, which is four spacings of the lower half of the modes. The modes have Bose–Einstein statistics, and the structure is frozen at every temperature. Anharmonicity, the long free paths of sound waves, any electrons' heat and a film's interfaces are left out.", "known_error": "It usually reads low, and it failed its check on films. For about 55 bulk oxide glasses at room temperature, it gave a median 0.8 of the measured value, and 0.65 to 1.1 for eight in ten. About a quarter of those were measured as diffusivities, which we multiplied by our own heat capacities. For 19 oxide and nitride films the median was 0.8 too, but that range was 0.5 to 1.6, and it predicted the changes between one laboratory's films no better than assuming none. In–Zn and In–Ga–Zn oxides read 0.45 to 0.75, and no oxide of Hf or Zr could be checked. Other temperatures are nearly unchecked, and the cold values can be much lower still, as Si₃N₄'s was at 100 K.", "at_300_k_w_per_m_k": 0.835, "along_x_y_and_z_at_300_k_w_per_m_k": [0.787, 0.811, 0.906], "by_temperature_w_per_m_k": {"100 K": 0.449, "150 K": 0.602, "200 K": 0.709, "250 K": 0.784, "300 K": 0.835, "400 K": 0.897, "500 K": 0.93, "600 K": 0.95}}, "dielectric_response": {"method": "Perturbation theory in r²SCAN+rVV10 by our DFT code, on a shifted 2×2×2 mesh, with the ions' part from the harmonic modes at Γ. One soft mode can dominate that part in a cell.", "known_error": "These weren't themselves checked against measurements. In 356 oxide cells both constants were a median 2% above those of a method in VASP, whose static constant erred by about 25% against measured oxides. That one was 1.6 to 1.8 times too high for five of nine films with much La or Zr, and only 0.4 to 0.6 of the four highest measured constants, those of Nb₂O₅, SrTa₂O₆, LaLuO₃ and a bismuth borate.", "electronic_dielectric_constant": 4.39, "static_dielectric_constant": 17.6, "mean_born_charges_e": {"In": 3.34, "O": -2.11, "Sn": 4.03, "Zn": 2.2}}, "notes_on_the_results": {"remarks": ["1 of the 6 melts showed Bragg peaks at first, and ended amorphous only when cooled again, faster."]}, "run_times": ["r²SCAN+rVV10 relaxation, perturbation theory with a field and Allen–Feldman sums in our DFT code (98 atoms): 600 s on 16 vCPUs (AMD EPYC)."]}